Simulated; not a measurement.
{"formula": "Na3OsH7", "space_group": "P4_2/mnm", "property": "effective masses", "method": {"name": "r²SCAN without spin–orbit coupling or phonons, as the bare bands' conductivity masses, averaged over each edge's carriers at 300 K", "program": "The DFT code and BoltzTraP2 26.3.1"}, "notes": ["A carrier's mass is the harmonic mean over directions.", "The distance to the next band is the least at one k-point, among the states within 0.1 eV of the edge.", "Spin–orbit coupling on its heavy atoms can change the masses markedly.", "Coordinates of k are in the reciprocal axes of the conventional cell.", "The remaining notes are on the crystal's structure and ground state.", "The gap in r²SCAN is typically 20 to 30% too narrow, by our tests.", "With spin–orbit coupling a gap in r²SCAN is usually too narrow, so it needn't be nearer the real one than the gap without."], "caution": "Some of these results are doubtful; see the notes after them.", "values": {"electron_mass_mₑ": 0.81, "electron_masses_by_direction_mₑ": {"in the ab plane": 0.56, "along c": 6.6}, "electron_density_of_states_mass_mₑ": 2.0, "effective_density_of_conduction_states_at_300_K_per_cm3": 7e+19, "conduction_bottom_at": "Γ", "distance_to_the_next_conduction_band_eV": 0.38, "hole_mass_mₑ": 16, "hole_masses_by_direction_mₑ": {"in the ab plane": 13, "along c": 31}, "hole_density_of_states_mass_mₑ": 18, "effective_density_of_valence_states_at_300_K_per_cm3": 2e+21, "valence_top_at": "Γ", "distance_to_the_next_valence_band_eV": 0.0}, "structure": {"cell": {"a": 9.504, "c": 5.251}, "sites": [["Na", "4f", 0.117, 0.117, 0], ["Na", "8i", 0.2003, 0.4669, 0], ["Os", "4g", 0.2014, 0.7986, 0], ["H", "4g", 0.3256, 0.6744, 0], ["H", "8i", 0.0684, 0.675, 0], ["H", "8j", 0.2586, 0.2586, 0.2029], ["H", "8j", 0.3972, 0.3972, 0.3033]], "relaxed_in": "r²SCAN", "starting_structure": "a calculated one from the Materials Project"}, "ground_state": {"method": "r²SCAN", "program": "dft", "energy_above_hull_meV_per_atom": 0, "magnetic_order": "none"}, "notes_on_the_results": {"notes": ["With spin–orbit coupling the conduction bottom is at a point near k = (0, 0, 0.25), so the electrons' masses may differ from these."], "on_the_method": {"known_error": "We have no test on bands as narrow as its holes', whose masses depend strongly on the functional, and whose real carriers often hop as small polarons."}}, "run_times": {"this_property": ["r²SCAN single point with band energies, 6 runs (44 atoms, 24 k-points): from 9 s (bands at 25 k-points) to 41 s (bands at 320 k-points) on 16 vCPUs (AMD EPYC), summing to 2.3 min.", "r²SCAN single point with band energies (44 atoms, 24 k-points, bands at 2 k-points): 14 s on 4 vCPUs (AMD EPYC).", "BoltzTraP2, band interpolation and Boltzmann transport (44 atoms, 10 bands, 338 irreducible k-points): 8 s on 4 vCPUs (Intel Xeon).", "Together these used 38 vCPU-minutes."]}}